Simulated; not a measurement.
{"material": "amorphous SiO₂/largely crystalline HfO₂ with an oxide layer of 50% Sr and 50% Ta", "family": "dipole layers between amorphous silica and largely crystalline hafnia", "design": {"dopant": "Ta", "codopant": "Sr", "share": 50}, "added_cations_1e14_per_cm2": {"Sr": 3.63, "Ta": 3.63}, "method": "Learned potentials made this structure. NEP89 quenched the two films, and PET-MAD relaxed them, and then, with every mass set to 25 u, melted the middle of the stack at 5000 K, held it at 3200 K for 4.5 ps, cooled it to 1400 K in 9 ps and then to 100 K, and relaxed it. r²SCAN at 500 eV (PAW, Γ point, dipole correction) then relaxed it for up to 12 steps, towards 0.12 eV/Å. Atoms tagged 0 stayed where the potentials put them, and those tagged 2 moved as one body. The undoped stacks' and crystalline oxides' values were calculated beforehand in the DFT code, with the same PAW files. A threshold shift is the vacuum step of a blank, which is the same stack with a layer of HfO₂, less this stack's.", "check_against_measurements": "This method missed its check: for six elements, differences between mean shifts were 0.32 V off, where 0.25 was allowed and predicting no change gives 0.44. That supports a large change's direction, and not its size. The other quantities are unchecked. Measured with Sr alone, in other stacks: the most negative of five caps of unknown dose (Kirsch et al., Applied Physics Letters, 2008), whose shifts were 0.25 to 0.6 V in size (Sivasubramani et al., VLSI Symposium 2007).", "limits": "There is no silicon channel, gate metal or fixed charge, and the layer was put at the interface by hand. The potentials have no explicit long-range electrostatics. PET-MAD's energies favour large dipoles more than r²SCAN's do, so it probably exaggerates differences between layers. The slab's free faces can set its gap. The melt's height is fixed by an assumed volume for each oxide, which the added thickness mostly repeats.", "note": "This is one small glass. Its step scatters from glass to glass by 0.6 to 1.2 V, depending on the layer, so only the mean of many is a prediction. A state's shares are as the DFT code divides it among the atoms, and another division would give other shares.", "zero_of_the_shifts": "The blank only adds HfO₂ to HfO₂, which should shift nothing, yet its vacuum step lies 0.26 ± 0.05 V from that of the stack with no layer, for an unknown cause. So the zero of these shifts is unsure by about that much, and those from the blank were mostly more negative than the measured ones.", "threshold_shift_of_all_cells_V": {"mean": -0.627, "standard_error": 0.074, "cells": 128, "mean_from_the_stack_with_no_layer": -0.362}, "r2SCAN": {"vacuum_step_hafnia_less_silica_eV": 0.465, "slab_gap_eV": 3.793, "highest_filled_state_shares": {"Si": 0.0, "O": 0.95, "Hf": 0.05, "Sr": 0.0, "Ta": 0.0}, "lowest_empty_state_shares": {"Si": 0.24, "O": 0.71, "Hf": 0.0, "Sr": 0.03, "Ta": 0.02}, "threshold_shift_V": -2.607, "largest_force_left_eV_per_angstrom": 0.071, "dopants": {"Sr": {"effective_coordination_number": 5.33, "oxygen_bond_angstrom": 2.564, "share_of_its_oxygens_on_Si": 0.39, "share_of_its_oxygens_on_Hf": 0.7}, "Ta": {"effective_coordination_number": 5.0, "oxygen_bond_angstrom": 1.948, "share_of_its_oxygens_on_Si": 0.55, "share_of_its_oxygens_on_Hf": 0.55}}, "Si_O_Si_bridges": 40, "oxygens_on_one_Si": 16, "O_O_bonds": 0}, "structure_from_the_learned_potentials": {"cell_angstrom": [10.5, 10.5, 30.0], "elements": "Si Si O O O Si O Si Si O O Si O O Si O O O O O O Si O O Si Si Si Si O O O Si O O O O Si O Si O O O O O Si O O O Si O O Si O Si O O Si O O O Si O Si O O O O O Si O Si O Hf O Hf O O O O O O O O O Hf Hf Hf Hf O O O O O O O Hf Hf Hf O O O O O Hf Hf O O O O Hf O Hf O O O Hf O Hf Hf O Hf O O Hf O O O O Hf Hf Hf O Hf O O O O O Hf O Hf O O O O O O Sr O O O O Sr O Sr O Ta Ta O Ta O Ta O O O Sr", "tags": "1101001110111000010010110100001001100010000000110111110001011111001110111111111111212121212221121122212222212222121221221212122121211121211112221111111111111111111111", "positions_angstrom": [[9.468, 7.663, 13.046], [5.663, 7.484, 9.743], [6.332, 1.3, 5.435], [7.066, 4.119, 13.667], [5.314, 8.679, 8.642], [4.929, 1.329, 6.288], [2.937, 2.115, 14.412], [6.896, 3.481, 10.288], [0.444, 9.13, 15.005], [9.841, 3.925, 7.162], [7.863, 1.396, 13.5], [7.2, 1.24, 12.064], [1.019, 3.15, 11.72], [1.359, 10.039, 5.681], [8.41, 9.022, 7.629], [3.289, 8.158, 5.862], [5.456, 6.79, 6.658], [9.791, 6.055, 13.254], [3.045, 9.826, 7.874], [9.927, 9.384, 7.2], [4.389, 6.584, 10.245], [8.284, 3.799, 7.623], [5.68, 2.651, 9.647], [5.902, 9.581, 14.41], [10.483, 0.13, 6.326], [5.788, 0.406, 15.437], [7.74, 1.018, 6.209], [6.879, 6.454, 7.352], [4.402, 2.863, 6.368], [0.426, 1.409, 7.196], [3.209, 2.495, 10.434], [3.821, 6.833, 6.641], [3.861, 0.31, 5.598], [5.628, 1.925, 14.696], [6.354, 4.667, 11.28], [8.003, 7.577, 7.024], [0.567, 2.962, 7.588], [3.082, 6.84, 8.119], [1.795, 3.33, 10.367], [7.867, 2.301, 7.196], [8.279, 9.181, 9.221], [9.19, 0.723, 5.455], [6.716, 6.516, 8.972], [3.444, 5.372, 6.014], [4.472, 10.071, 8.648], [1.948, 3.514, 7.014], [7.259, 0.562, 16.09], [4.328, 0.196, 10.119], [2.856, 9.693, 6.244], [9.921, 10.366, 15.103], [7.837, 2.481, 11.17], [3.346, 5.741, 9.299], [6.495, 8.144, 10.949], [4.263, 2.926, 14.576], [8.104, 3.951, 9.215], [0.556, 2.949, 9.206], [3.469, 4.04, 6.964], [4.95, 7.385, 15.872], [7.447, 10.14, 6.991], [4.43, 0.194, 16.256], [5.877, 4.858, 12.905], [0.276, 8.523, 13.47], [9.99, 4.86, 14.459], [9.559, 3.507, 13.586], [3.98, 4.497, 8.469], [5.157, 0.792, 7.822], [2.135, 4.974, 10.096], [7.724, 10.344, 11.46], [4.643, 1.736, 10.554], [7.414, 4.981, 6.928], [7.938, 8.902, 10.784], [1.902, 9.696, 15.386], [7.745, 5.654, 20.439], [9.361, 8.197, 20.894], [7.565, 2.073, 20.109], [0.689, 0.313, 17.585], [9.481, 2.704, 20.914], [7.793, 4.026, 19.252], [8.254, 0.231, 20.324], [2.318, 8.128, 20.882], [1.895, 5.472, 20.214], [3.08, 1.646, 18.116], [2.362, 9.569, 24.557], [0.305, 7.758, 18.604], [2.359, 2.885, 23.031], [4.057, 1.99, 20.023], [5.859, 8.134, 23.037], [9.187, 0.477, 16.938], [4.11, 6.73, 22.551], [7.646, 7.085, 19.03], [9.361, 9.565, 24.562], [7.609, 9.252, 22.744], [2.359, 1.509, 24.504], [9.472, 2.33, 15.907], [5.796, 2.619, 21.014], [4.112, 0.219, 24.129], [4.025, 5.516, 20.473], [9.004, 3.748, 17.506], [2.36, 6.759, 24.506], [0.61, 9.252, 22.741], [0.613, 6.731, 22.55], [7.127, 3.226, 16.524], [0.61, 4.002, 22.738], [5.86, 2.886, 23.031], [7.611, 0.218, 24.13], [2.357, 4.317, 24.558], [7.608, 6.732, 22.551], [5.831, 9.087, 18.659], [4.109, 1.481, 22.547], [7.61, 5.469, 24.13], [0.612, 1.48, 22.546], [9.36, 2.884, 23.031], [5.848, 6.42, 13.354], [5.861, 4.313, 24.56], [9.792, 5.451, 20.626], [4.109, 5.469, 24.132], [7.611, 1.48, 22.547], [7.52, 8.998, 19.935], [0.611, 5.468, 24.129], [9.36, 6.756, 24.504], [0.603, 7.073, 20.429], [4.11, 4.003, 22.743], [5.897, 5.359, 20.936], [9.36, 8.134, 23.035], [4.219, 6.914, 19.116], [4.113, 9.255, 22.74], [9.36, 1.504, 24.5], [8.741, 1.842, 18.356], [2.361, 8.135, 23.034], [4.094, 8.903, 19.945], [0.611, 0.219, 24.127], [3.021, 9.206, 18.178], [5.784, 7.268, 17.679], [4.262, 3.737, 16.014], [5.859, 9.563, 24.565], [0.387, 3.6, 18.393], [9.361, 4.315, 24.558], [2.265, 2.801, 20.867], [5.461, 3.522, 17.628], [5.997, 5.362, 17.771], [0.577, 3.853, 20.321], [5.861, 1.503, 24.498], [7.611, 4.003, 22.741], [5.857, 6.754, 24.506], [4.552, 4.013, 13.326], [7.433, 7.557, 16.317], [8.657, 9.294, 18.06], [9.597, 4.42, 11.364], [10.36, 7.888, 15.924], [0.916, 4.796, 15.114], [4.038, 4.012, 19.127], [5.567, 1.49, 11.9], [2.181, 4.642, 17.071], [5.836, 1.882, 18.756], [0.375, 0.253, 20.29], [9.113, 7.974, 11.454], [9.319, 7.516, 17.45], [7.904, 2.849, 14.807], [5.859, 8.407, 20.99], [2.62, 0.1, 17.097], [8.756, 4.734, 15.518], [6.38, 7.774, 14.68], [3.445, 0.173, 20.355], [8.111, 7.998, 13.816], [9.432, 5.712, 17.719], [0.76, 1.787, 13.856]]}, "structure_after_r2SCAN": {"cell_angstrom": [10.5, 10.5, 30.0], "elements": "Si Si O O O Si O Si Si O O Si O O Si O O O O O O Si O O Si Si Si Si O O O Si O O O O Si O Si O O O O O Si O O O Si O O Si O Si O O Si O O O Si O Si O O O O O Si O Si O Hf O Hf O O O O O O O O O Hf Hf Hf Hf O O O O O O O Hf Hf Hf O O O O O Hf Hf O O O O Hf O Hf O O O Hf O Hf Hf O Hf O O Hf O O O O Hf Hf Hf O Hf O O O O O Hf O Hf O O O O O O Sr O O O O Sr O Sr O Ta Ta O Ta O Ta O O O Sr", "tags": "1101001110111000010010110100001001100010000000110111110001011111001110111111111111212121212221121122212222212222121221221212122121211121211112221111111111111111111111", "positions_angstrom": [[9.454, 7.81, 13.088], [5.675, 7.493, 9.753], [6.332, 1.3, 5.435], [7.031, 4.252, 13.678], [5.314, 8.679, 8.642], [4.929, 1.329, 6.288], [2.91, 2.263, 14.3], [6.871, 3.536, 10.302], [0.359, 9.367, 15.033], [9.841, 3.925, 7.162], [7.824, 1.505, 13.502], [7.172, 1.297, 12.078], [0.945, 3.246, 11.728], [1.359, 10.039, 5.681], [8.41, 9.022, 7.629], [3.289, 8.158, 5.862], [5.456, 6.79, 6.658], [9.798, 6.209, 13.297], [3.045, 9.826, 7.874], [9.927, 9.384, 7.2], [4.397, 6.591, 10.239], [8.284, 3.799, 7.623], [5.63, 2.717, 9.681], [5.911, 9.826, 14.394], [10.483, 0.13, 6.326], [5.744, 0.654, 15.391], [7.74, 1.018, 6.209], [6.879, 6.454, 7.352], [4.402, 2.863, 6.368], [0.426, 1.409, 7.196], [3.154, 2.497, 10.461], [3.821, 6.833, 6.641], [3.861, 0.31, 5.598], [5.571, 2.154, 14.627], [6.394, 4.767, 11.275], [8.003, 7.577, 7.024], [0.567, 2.962, 7.588], [3.082, 6.84, 8.119], [1.75, 3.359, 10.388], [7.867, 2.301, 7.196], [8.279, 9.181, 9.221], [9.19, 0.723, 5.455], [6.716, 6.516, 8.972], [3.444, 5.372, 6.014], [4.472, 10.071, 8.648], [1.948, 3.514, 7.014], [7.221, 0.96, 16.003], [4.32, 0.225, 10.103], [2.856, 9.693, 6.244], [9.811, 10.577, 15.145], [7.803, 2.525, 11.166], [3.35, 5.743, 9.305], [6.505, 8.171, 10.944], [4.19, 3.135, 14.501], [8.104, 3.951, 9.215], [0.556, 2.949, 9.206], [3.469, 4.04, 6.964], [4.872, 7.683, 15.831], [7.447, 10.14, 6.991], [4.4, 0.451, 16.228], [5.876, 5.013, 12.902], [0.228, 8.731, 13.506], [9.926, 4.992, 14.494], [9.469, 3.662, 13.612], [3.98, 4.497, 8.469], [5.157, 0.792, 7.822], [2.129, 4.991, 10.078], [7.705, 10.411, 11.442], [4.606, 1.766, 10.575], [7.414, 4.981, 6.928], [7.936, 8.959, 10.798], [1.81, 9.986, 15.381], [7.584, 5.967, 20.455], [9.178, 8.505, 20.885], [7.408, 2.386, 20.12], [0.633, 0.643, 17.573], [9.301, 3.043, 20.912], [7.603, 4.35, 19.24], [8.085, 0.541, 20.32], [2.136, 8.479, 20.869], [1.727, 5.791, 20.198], [3.017, 2.019, 18.0], [2.185, 9.915, 24.553], [0.153, 8.117, 18.625], [2.183, 3.23, 23.028], [3.914, 2.32, 20.036], [5.682, 8.479, 23.034], [9.154, 0.764, 17.003], [3.933, 7.076, 22.548], [7.459, 7.378, 19.024], [9.184, 9.911, 24.558], [7.432, 9.598, 22.741], [2.182, 1.854, 24.5], [9.388, 2.574, 15.948], [5.628, 2.943, 21.012], [3.935, 0.565, 24.125], [3.865, 5.822, 20.482], [8.845, 4.052, 17.525], [2.183, 7.105, 24.503], [0.433, 9.598, 22.738], [0.436, 7.077, 22.547], [6.996, 3.505, 16.525], [0.433, 4.348, 22.735], [5.683, 3.231, 23.028], [7.434, 0.564, 24.126], [2.181, 4.663, 24.554], [7.432, 7.078, 22.547], [5.68, 9.391, 18.632], [3.932, 1.827, 22.544], [7.434, 5.814, 24.127], [0.436, 1.826, 22.542], [9.183, 3.23, 23.028], [5.849, 6.572, 13.355], [5.684, 4.659, 24.557], [9.627, 5.764, 20.641], [3.933, 5.814, 24.129], [7.434, 1.826, 22.543], [7.36, 9.314, 19.921], [0.434, 5.814, 24.126], [9.184, 7.101, 24.501], [0.438, 7.386, 20.432], [3.934, 4.349, 22.74], [5.733, 5.68, 20.949], [9.183, 8.48, 23.032], [4.084, 7.233, 19.14], [3.936, 9.601, 22.736], [9.183, 1.85, 24.496], [8.593, 2.133, 18.367], [2.184, 8.481, 23.031], [3.939, 9.224, 19.938], [0.434, 0.565, 24.124], [2.925, 9.51, 18.13], [5.643, 7.547, 17.681], [4.162, 3.935, 15.934], [5.683, 9.908, 24.562], [0.212, 3.866, 18.424], [9.184, 4.661, 24.555], [2.11, 3.133, 20.858], [5.306, 3.761, 17.595], [5.766, 5.634, 17.694], [0.41, 4.172, 20.34], [5.684, 1.849, 24.495], [7.434, 4.349, 22.738], [5.68, 7.1, 24.503], [4.512, 4.195, 13.243], [7.342, 7.824, 16.317], [8.518, 9.589, 18.047], [9.524, 4.543, 11.429], [10.304, 8.117, 15.953], [0.866, 4.85, 15.111], [3.905, 4.31, 19.133], [5.534, 1.514, 11.908], [2.07, 4.714, 17.11], [5.698, 2.16, 18.768], [0.277, 0.554, 20.352], [9.128, 8.068, 11.472], [9.2, 7.808, 17.458], [7.793, 2.948, 14.854], [5.689, 8.785, 20.988], [2.573, 0.41, 17.057], [8.692, 4.962, 15.545], [6.324, 7.991, 14.672], [3.243, 0.504, 20.287], [8.087, 8.162, 13.817], [9.293, 6.013, 17.768], [0.688, 1.985, 13.924]]}, "run_times": ["melt and quench of 2 cells with the learned potential PET-MAD, 64 runs (166 atoms): 3,141 to 6,192 s each on 4 vCPUs (AMD EPYC).", "r²SCAN relaxation, 128 runs (166 atoms): 117 to 1,399 s each on 16 vCPUs (AMD EPYC, Intel Xeon).", "HSE06 single point, 4 runs (166 atoms): 472 to 750 s each on 16 vCPUs (AMD EPYC, Intel Xeon)."]}